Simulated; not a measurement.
{"formula": "CoNi5Al6", "space_group": "Cmmm", "property": "magnetic ground state among collinear orders", "method": {"name": "r²SCAN", "program": "dft", "known_error": "On metals of V to Ni other than oxides and halides in our tests, it told rightly whether a magnet has a net moment or is an antiferromagnet in 82 of 96, made strong magnets' net moments 14% too large on average, and gave moments to 13 of 22 that have no magnetic order. Its competing phases and elements may have used any of our builds. Put on one zero, their energies agreed within 0.13 meV per atom in nine of ten, but about one magnetic run in fifty ended in another state."}, "notes": ["The moments are spins alone, and a site's is that within a sphere whose radius is about 0.4 of its atom's shortest bond.", "A label such as Ni1 counts that element's sites, in the structure's order.", "r²SCAN puts the magnetic metals Cr, Fe and Co too low in energy beside many of their compounds, so one that has been made can seem unstable, most of all where that element is among its competing phases.", "Plain r²SCAN's moments in the antiferromagnetic metals that we tested were about right where the measured ones are large, but 1 to 2 μB too high where those are about 2 μB or less. Plain r²SCAN also gives moments, small or large, to many metals that have no magnetic order."], "caution": "Some of these results are doubtful; see the notes after them.", "structure": {"cell": {"a": 4.051, "b": 12.144, "c": 5.728}, "sites": [["Co", "2a", 0, 0, 0], ["Ni", "2d", 0, 0, 0.5], ["Ni", "4i", 0, 0.3329, 0], ["Ni", "4j", 0, 0.3321, 0.5], ["Al", "4l", 0, 0.5, 0.2498], ["Al", "8n", 0, 0.1662, 0.2498]], "relaxed_in": "r²SCAN", "starting_structure": "a calculated one from the Alexandria database"}, "values": {"magnetic_order": "antiferromagnetic", "kind_of_order_is_decided_in_this_method": true, "net_moment_μB_per_formula_unit": 0.0, "site_moments_μB": {"Co": [1.19, -1.19], "Ni1": [0.17, -0.17], "Ni2": [0.14, -0.14]}, "list_of_orders": [{"order": "the ground state's order (spins opposed in none of the Co–Co pairs at 4.05 Å, none at 5.73 Å and all at 6.40 Å)", "energy_meV_per_magnetic_atom": -21}, {"order": "parallel spins", "energy_meV_per_magnetic_atom": 0}, {"order": "spins opposed in none of the Co–Co pairs at 4.05 Å, all at 5.73 Å and all at 6.40 Å", "energy_meV_per_magnetic_atom": 2.3}, {"order": "spins opposed in none of the Co–Co pairs at 4.05 Å, all at 5.73 Å and none at 6.40 Å", "energy_meV_per_magnetic_atom": 21}, {"order": "spins opposed in all of the Co–Co pairs at 4.05 Å, none at 5.73 Å and half at 6.40 Å", "energy_meV_per_magnetic_atom": 29}]}, "ground_state": {"method": "r²SCAN", "program": "dft", "energy_above_hull_meV_per_atom": 4}, "notes_on_the_results": {"notes": ["By their coarse meshes of k-points, the list's energies can be several meV off.", "Spins are parallel out to 5.73 Å, and opposed in all of the Co–Co pairs at 6.40 Å and in none at 7.02 Å. The spins form alternating (010) layers, 6.1 Å apart.", "This is the lowest state found from seven collinear starts. The list's distances and energies, per Co, are from rougher runs with fewer k-points, on the structure relaxed from parallel spins. With the two compared states relaxed and with the full k-points, this state lies 15.9 meV per Co below parallel spins. The list leaves out further states, from +47 up."]}}